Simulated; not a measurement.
{"formula": "LiGaSe2", "space_group": "Pna2_1", "property": "band gap", "method": {"name": "HSE06, without phonons or spin–orbit coupling, but for the values that name the coupling", "program": "dft", "known_error": "In our tests on 150 semiconductors to which it gave 1 to 4 eV, HSE06 missed the measured gap by 0.3 eV on average, and was up to about 1 eV too narrow in ionic ones."}, "notes": ["In our tests on 16 gaps under 4 eV, HSE06 with the coupling was 0.2 eV narrower than measured on average, and it can be 1 eV narrower in an ionic crystal."], "values": {"band_gap_eV": 3.21, "gap_type": "direct", "valence_top_at": "Γ", "conduction_bottom_at": "Γ", "least_direct_gap_eV": 3.21, "band_gap_with_spin_orbit_eV": 3.11}, "measured": ["The measured band gap is 3.66 eV, at 80 K, from the optical absorption edge, on a single crystal, taken here to be of the form with space group Pna2_1 (Lavrentyev et al., Optical Materials, 2017).", "A measured gap includes the effects of vibrations and of spin–orbit coupling, which usually narrow it, and an optical one is lower again by the exciton's binding. Where the gap is indirect, a value that isn't said to be direct or indirect may be the lowest direct gap.", "Measured: band gap 3.65 eV (single crystal, 298 K).", "Measured: band gap 3.34 eV (single crystal, 298 K)."], "structure": {"cell": {"a": 6.878, "b": 8.278, "c": 6.591}, "sites": [["Li", "4a", 0.0875, 0.1218, 0], ["Ga", "4a", 0.0729, 0.626, 0.0032], ["Se", "4a", 0.0662, 0.6184, 0.3704], ["Se", "4a", 0.0937, 0.1346, 0.3871]], "relaxed_in": "r²SCAN", "starting_structure": "a measured one from the Crystallography Open Database"}, "ground_state": {"method": "r²SCAN", "program": "dft", "energy_above_hull_meV_per_atom": 0, "band_gap_eV": 2.73, "magnetic_order": "none"}, "notes_on_the_results": {"notes": ["The gap with spin–orbit coupling is HSE06's, less the 0.10 eV that the coupling takes from the gap in r²SCAN on this structure."]}, "run_times": {"this_property": ["HSE06 single point with band energies (16 atoms, 36 k-points, bands at 5 k-points): 46 s on 16 vCPUs (AMD EPYC).", "r²SCAN+SOC single point with band energies (16 atoms, 36 k-points, with a search for the band edges over many further k-points): 1.8 min on 16 vCPUs (AMD EPYC).", "Together these used 41 vCPU-minutes.", "Of these, the runs added for a study of the band edges with spin–orbit coupling (methods run: r²SCAN+SOC) used 28 vCPU-minutes.", "A calculation may also rest on runs that weren't added for it."]}}